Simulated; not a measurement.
{"formula": "InCrSe3", "space_group": "Pnma", "property": "electric field gradients and quadrupole couplings", "method": {"name": "r²SCAN+rVV10", "program": "dft", "known_error": "In our tests on 74 crystals, none a known magnet or with a U, 83 quadrupole couplings lay typically 10% from the measured ones, but small ones can be far off, and in four salts with nearly degenerate d orbitals Fe's Mössbauer splittings were mostly 1.6 to 3 times too large."}, "notes": ["The gradients are for atoms at rest. Vzz is the tensor's principal value of largest size. A coupling is the size of eQVzz/h, for the isotope's tabulated quadrupole moment Q (Stone, IAEA, INDC(NDS)-0833, 2021). A site's number counts its element's sites in the structure's order.", "Spin–orbit coupling is left out, which can move the gradients at and beside In. In our tests it moved some heavy elements' by next to nothing, and Bi's in Bi₂Se₃ by over half.", "The gradients are those of the magnetic state, whose order, uneven filling of the orbitals or slight distortion can give a site a gradient or an asymmetry that the structure's symmetry forbids. Where it makes a site's atoms differ, the largest is given. An NQR line leaves out the hyperfine field of that order, which would split it.", "The remaining notes are on the crystal's structure and ground state.", "Without a U, the gap in r²SCAN+rVV10 of a compound with moments on an open d shell can be several times too narrow.", "r²SCAN+rVV10 can choose the wrong magnetic order, or give one to a crystal that really has none."], "caution": "Some of these results are doubtful; see the notes after them.", "structure": {"cell": {"a": 10.581, "b": 3.862, "c": 12.696}, "sites": [["In", "4c", 0.2238, 0.25, 0.1985], ["Cr", "4c", 0.4099, 0.25, 0.8911], ["Se", "4c", 0.2514, 0.25, 0.4004], ["Se", "4c", 0.4359, 0.25, 0.6861], ["Se", "4c", 0.4304, 0.25, 0.0911]], "relaxed_in": "r²SCAN+rVV10", "starting_structure": "a calculated one from the Alexandria database"}, "values": {"sites": {"In": {"Vzz_1e21_V_per_m2": -2.13, "asymmetry": 0.13, "Vzz_axis": "at 51° to its shortest bond (to Se)", "isotope": "115In", "quadrupole_coupling_size_MHz": 39.7, "highest_NQR_line_MHz": 6.61}, "Cr": {"Vzz_1e21_V_per_m2": 0.67, "asymmetry": 0.32, "isotope": "53Cr", "quadrupole_coupling_size_MHz": 2.42, "highest_NQR_line_MHz": 1.23}, "Se1": {"Vzz_1e21_V_per_m2": -7.04, "asymmetry": 0.84}, "Se2": {"Vzz_1e21_V_per_m2": -8.63, "asymmetry": 0.2}, "Se3": {"Vzz_1e21_V_per_m2": 15.3, "asymmetry": 0.03}}}, "ground_state": {"method": "r²SCAN+rVV10", "program": "dft", "energy_above_hull_meV_per_atom": 31, "magnetic_order": "antiferromagnetic"}, "notes_on_the_results": {"notes": ["Among the atoms of In, Vzz lies along 2 different directions.", "By Löwdin's projections, In's p orbital along the axis of Vzz holds 0.56 electrons, and the two across it 0.52 each on average. These counts move charge from anions to cations, so they compare only between sites with like neighbours, and to about 0.03 electron. In our tests an imbalance of under 0.2 electron followed the gradient poorly.", "Where the asymmetry is near 1, Vzz's sign and axis say little."]}, "run_times": {"this_property": ["r²SCAN+rVV10 single point with electric field gradients (20 atoms, 84 k-points, spin-polarised): 47 s on 16 vCPUs (AMD EPYC).", "r²SCAN+rVV10 single point (20 atoms, 84 k-points, spin-polarised): 76 s on 16 vCPUs (AMD EPYC).", "Together these used 33 vCPU-minutes."]}}